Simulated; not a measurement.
{"formula": "Cr2GaN", "space_group": "P6_3/mmc", "property": "phonon spectrum", "method": {"name": "harmonic phonons by finite displacements in r²SCAN", "program": "The DFT code for the forces and phonopy 4.13 for the interpolation, with our own scripts for the force constants and sums"}, "notes": ["The force constants are from frozen waves at 14 distinct wavevectors, on a superlattice that is at least 11 Å across.", "Its magnetic state has less symmetry than its space group, as has any distortion that comes with it, which can split modes, and where it makes two kinds of one named point, the softer is listed.", "The electrons are smeared by 0.15 eV, which weakens any anomaly that comes from the Fermi surface.", "The zone's boundary is listed only where a wave doubles the cell.", "The k-points can move a metal's low modes far: in our tests a denser mesh raised one by half in one metal, and made a large imaginary one real in another.", "The dispersion's lines are in the reciprocal axes of the conventional cell, and run from Γ up to the wave that doubles the primitive cell. A point with * is interpolated, which is least sure for the lowest branches, and can make a real mode imaginary. The moments make some equivalent directions unlike. Each line is only one of those, and its indices don't say which.", "r²SCAN can invent an imaginary mode in a magnetic metal: in our test it gave a stable ferromagnet (hcp Co) a large one, in two programs.", "A negative frequency is an imaginary one.", "The remaining notes are on the crystal's structure and ground state.", "r²SCAN can give a metal moments that are too large, or that the real one lacks, and can choose the wrong order."], "caution": "Some of these results are doubtful; see the notes after them.", "values": {"has_imaginary_modes": null, "most_imaginary_frequency_cm-1": null, "most_imaginary_at": null, "highest_frequency_cm-1": null, "optical_frequencies_at_gamma_cm-1": null, "frequencies_at_zone_boundary_cm-1": null, "dispersion_cm-1": null, "density_of_states": null, "mean_frequency_cm-1": null, "zero_point_energy_meV_per_atom": null, "vibrational_entropy_J_per_K_mol_atoms": null, "isochoric_heat_capacity_J_per_K_mol_atoms": null}, "structure": {"cell": {"a": 2.881, "c": 12.941}, "sites": [["Cr", "4f", "1/3", "2/3", 0.5898], ["Ga", "2c", "1/3", "2/3", 0.25], ["N", "2a", 0, 0, 0]], "relaxed_in": "r²SCAN", "starting_structure": "a calculated one from the Materials Project"}, "ground_state": {"method": "r²SCAN", "program": "dft", "energy_above_hull_meV_per_atom": 32, "magnetic_order": "antiferromagnetic"}, "notes_on_the_results": {"notes": ["Harmonic force constants are symmetric, but those from this crystal's frozen waves depart from that by up to 12 eV/Å², where under 0.01 is usual. So the waves' forces are unsound, perhaps because the electrons didn't keep one state as the atoms moved, and they don't show whether the crystal would distort. None of the spectrum's numbers counts as a value.", "The imaginary modes weren't calculated again with more k-points, although too few can make one where the bands are steep.", "There are imaginary modes at 6 of the 14 wavevectors that were calculated. The lowest calculated mode is 1761i cm⁻¹ at Γ. It has 92% of its kinetic energy on N. N moves furthest.", "The sums over the modes don't count as values, since they need every mode to be real. With every imaginary mode, which is 4.5% of all, taken as a real one of the same size, the sums over the zone give a mean frequency of 304 cm⁻¹, a zero-point energy of 56.6 meV per atom, and at 298 K an entropy of 22.2 and a heat capacity of 20.5 J/(K·mol of atoms).", "The forces are those of its calculated antiferromagnetic order at 0 K.", "The remaining notes are on the crystal's structure and ground state.", "In its magnetic order, a distortion strains the crystal by up to 3.0% and shifts atoms by up to 0.06 Å, which is averaged out in the structure that is given."], "on_the_method": {"known_error": "This calculation's forces are unsound, so the errors that the method had in our tests don't apply to it."}}, "run_times": {"this_property": ["r²SCAN single point, 53 runs (spin-polarised): from 25 s (16 atoms, 480 k-points) to 16 min (32 atoms, 240 k-points) on 16 vCPUs, summing to 4.6 h.", "r²SCAN single point, 26 runs (64 atoms, 120 k-points, spin-polarised): 3.9 to 7.5 min each on 32 vCPUs, summing to 2.5 h.", "phonopy, phonon spectrum and thermal properties from given force constants (8 atoms): 2 s on 4 vCPUs (AMD EPYC).", "phonopy, phonon density of states from given force constants (8 atoms): 2 s on 4 vCPUs (AMD EPYC).", "phonopy, phonon dispersion from given force constants (8 atoms): 2 s on 4 vCPUs (AMD EPYC).", "Together these used 156 vCPU-hours."]}}